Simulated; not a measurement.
{"formula": "C16H11NOS2", "space_group": "P-1", "property": "electric field gradients and quadrupole couplings", "method": {"name": "r²SCAN+rVV10", "program": "dft", "known_error": "In our tests on 74 crystals, 83 quadrupole couplings of various elements lay typically 10% from the measured ones, and within 25% four times in five, though small ones can be far off."}, "notes": ["The gradients are for atoms at rest. Vzz is the tensor's principal value of largest size. A coupling is the size of eQVzz/h, for the isotope's tabulated quadrupole moment Q (Stone, IAEA, INDC(NDS)-0833, 2021). A site's number counts its element's sites in the structure's order.", "Our tests had no ²H, and no ¹⁴N in a molecule. Where water or a CH₃, NH₃ or NH₄ group turns, a measured coupling is an average, and can be far smaller.", "The remaining notes are on the crystal's structure and ground state.", "In a crystal of molecules, the gap in r²SCAN+rVV10 was typically 35 to 45% narrower than by G₀W₀ in our tests."], "caution": "Some of these results are doubtful; see the notes after them.", "structure": {"cell": {"a": 8.608, "b": 8.498, "c": 10.204, "alpha": 87.37, "beta": 67.83, "gamma": 70.74}, "sites": [["C", "2i", 0.0507, 0.3666, 0.3054], ["C", "2i", 0.1054, 0.0102, 0.7241], ["C", "2i", 0.1236, 0.5607, 0.5787], ["C", "2i", 0.1382, 0.879, 0.8079], ["C", "2i", 0.2298, 1.0038, 0.5876], ["C", "2i", 0.278, 0.3215, 0.0259], ["C", "2i", 0.2672, 0.4207, 0.5666], ["C", "2i", 0.2884, 0.2048, 0.9284], ["C", "2i", 0.2953, 0.7435, 0.7571], ["C", "2i", 0.3874, 0.8682, 0.5367], ["C", "2i", 0.407, 0.4016, 0.4314], ["C", "2i", 0.3914, 0.8916, 0.1535], ["C", "2i", 0.4319, 0.3324, 0.0342], ["C", "2i", 0.4032, 0.7738, 0.0569], ["C", "2i", 0.4233, 0.7377, 0.621], ["C", "2i", 0.4541, 0.097, 0.84], ["H", "2i", -0.0169, 0.1166, 0.7644], ["H", "2i", 0.0397, 0.8821, 0.9133], ["H", "2i", 0.1679, 0.1971, 0.9228], ["H", "2i", 0.2048, 0.1029, 0.5196], ["H", "2i", 0.2716, 0.3376, 0.6497], ["H", "2i", 0.2632, 0.9771, 0.2223], ["H", "2i", 0.2833, 0.7649, 0.0507], ["H", "2i", 0.3201, 0.64, 0.8211], ["H", "2i", 0.4221, 0.4216, 0.1119], ["H", "2i", 0.4624, 0.0011, 0.7686], ["H", "2i", 0.4826, 0.8643, 0.4302], ["O", "2i", 0.1711, 0.2541, 0.3214], ["N", "2i", 0.3733, 0.5219, 0.3473], ["S", "2i", 0.0654, 0.455, 0.1404], ["S", "2i", 0.1741, 0.6574, 0.4247]], "relaxed_in": "r²SCAN+rVV10", "starting_structure": "a measured one from the Crystallography Open Database"}, "values": {"sites": {"C1": {"Vzz_1e21_V_per_m2": 3.4, "asymmetry": 0.47}, "C2": {"Vzz_1e21_V_per_m2": 3.02, "asymmetry": 0.17}, "C3": {"Vzz_1e21_V_per_m2": -1.94, "asymmetry": 0.1}, "C4": {"Vzz_1e21_V_per_m2": 2.88, "asymmetry": 0.18}, "C5": {"Vzz_1e21_V_per_m2": 3.14, "asymmetry": 0.01}, "C6": {"Vzz_1e21_V_per_m2": -2.66, "asymmetry": 0.27}, "C7": {"Vzz_1e21_V_per_m2": 2.23, "asymmetry": 0.17}, "C8": {"Vzz_1e21_V_per_m2": 2.84, "asymmetry": 0.22}, "C9": {"Vzz_1e21_V_per_m2": 3.03, "asymmetry": 0.11}, "C10": {"Vzz_1e21_V_per_m2": 3.04, "asymmetry": 0.12}, "C11": {"Vzz_1e21_V_per_m2": 2.08, "asymmetry": 0.86}, "C12": {"Vzz_1e21_V_per_m2": 3.34, "asymmetry": 0.01}, "C13": {"Vzz_1e21_V_per_m2": 3.14, "asymmetry": 0.19}, "C14": {"Vzz_1e21_V_per_m2": 2.84, "asymmetry": 0.22}, "C15": {"Vzz_1e21_V_per_m2": 2.42, "asymmetry": 0.58}, "C16": {"Vzz_1e21_V_per_m2": 3.0, "asymmetry": 0.1}, "H1": {"Vzz_1e21_V_per_m2": 2.9, "asymmetry": 0.06, "isotope": "2H", "quadrupole_coupling_size_MHz": 0.2, "highest_NQR_line_MHz": 0.153}, "H2": {"Vzz_1e21_V_per_m2": 2.91, "asymmetry": 0.06, "isotope": "2H", "quadrupole_coupling_size_MHz": 0.201, "highest_NQR_line_MHz": 0.154}, "H3": {"Vzz_1e21_V_per_m2": 2.91, "asymmetry": 0.06, "isotope": "2H", "quadrupole_coupling_size_MHz": 0.201, "highest_NQR_line_MHz": 0.153}, "H4": {"Vzz_1e21_V_per_m2": 2.77, "asymmetry": 0.06, "isotope": "2H", "quadrupole_coupling_size_MHz": 0.192, "highest_NQR_line_MHz": 0.147}, "H5": {"Vzz_1e21_V_per_m2": 2.89, "asymmetry": 0.07, "isotope": "2H", "quadrupole_coupling_size_MHz": 0.2, "highest_NQR_line_MHz": 0.154}, "H6": {"Vzz_1e21_V_per_m2": 2.86, "asymmetry": 0.06, "isotope": "2H", "quadrupole_coupling_size_MHz": 0.197, "highest_NQR_line_MHz": 0.151}, "H7": {"Vzz_1e21_V_per_m2": 2.9, "asymmetry": 0.07, "isotope": "2H", "quadrupole_coupling_size_MHz": 0.2, "highest_NQR_line_MHz": 0.154}, "H8": {"Vzz_1e21_V_per_m2": 2.85, "asymmetry": 0.05, "isotope": "2H", "quadrupole_coupling_size_MHz": 0.197, "highest_NQR_line_MHz": 0.15}, "H9": {"Vzz_1e21_V_per_m2": 2.76, "asymmetry": 0.07, "isotope": "2H", "quadrupole_coupling_size_MHz": 0.191, "highest_NQR_line_MHz": 0.147}, "H10": {"Vzz_1e21_V_per_m2": 2.85, "asymmetry": 0.05, "isotope": "2H", "quadrupole_coupling_size_MHz": 0.197, "highest_NQR_line_MHz": 0.15}, "H11": {"Vzz_1e21_V_per_m2": 2.9, "asymmetry": 0.08, "isotope": "2H", "quadrupole_coupling_size_MHz": 0.201, "highest_NQR_line_MHz": 0.154}, "O": {"Vzz_1e21_V_per_m2": -15.0, "asymmetry": 0.06, "isotope": "17O", "quadrupole_coupling_size_MHz": 9.29, "highest_NQR_line_MHz": 2.79}, "N": {"Vzz_1e21_V_per_m2": -7.92, "asymmetry": 0.45, "Vzz_axis": "at 44° to its shortest bond (to C)", "isotope": "14N", "quadrupole_coupling_size_MHz": 3.91, "highest_NQR_line_MHz": 3.37}, "S1": {"Vzz_1e21_V_per_m2": -19.0, "asymmetry": 0.94, "isotope": "33S", "quadrupole_coupling_size_MHz": 31.8, "highest_NQR_line_MHz": 18.1}, "S2": {"Vzz_1e21_V_per_m2": 19.5, "asymmetry": 0.4, "isotope": "33S", "quadrupole_coupling_size_MHz": 32.7, "highest_NQR_line_MHz": 16.8}}}, "ground_state": {"method": "r²SCAN+rVV10", "program": "dft", "energy_above_hull_meV_per_atom": 221, "magnetic_order": "none"}, "notes_on_the_results": {"notes": ["By Löwdin's projections, N's p orbital along the axis of Vzz holds 1.57 electrons, and the two across it 1.19 each on average. These counts move charge from anions to cations, so they compare only between sites with like neighbours, and to about 0.03 electron. In our tests such counts followed large changes of a gradient, but not always those of about 10%.", "Where the asymmetry is near 1, Vzz's sign and axis say little.", "The remaining notes are on the crystal's structure and ground state.", "Its volume ends 8% smaller than in the measured structure from which it began. The calculation leaves out thermal and zero-point expansion."]}, "run_times": {"this_property": ["r²SCAN+rVV10 single point with electric field gradients (62 atoms, 80 k-points): 44 s on 16 vCPUs (Intel Xeon).", "r²SCAN+rVV10 single point (62 atoms, 80 k-points): 54 s on 16 vCPUs (Intel Xeon).", "Together these used 26 vCPU-minutes."]}}